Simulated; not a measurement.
{"molecule": "AlClI", "what": "The cross section and rate for the ionisation of chloroiodoaluminium by electrons, with its polarisability, in the gas", "formula": "AlClI", "about": "Each species is calculated as one molecule in vacuum, in its lowest form found. Molecules are chosen to fill series, and some have never been made.", "series": ["The ions of MClI, in the gas", "The ions of AlIX, in the gas", "The ions of AlClX, in the gas", "The ions of AlClₙI, in the gas", "The ions of AlCl₂₋ₙIₙ, in the gas", "The ions of AlClIₙ, in the gas"], "method": {"structure": "The lowest form found of the neutral, a doublet, from starts that the learned potential OrbMol-v2 proposed. It was relaxed in ωB97X-D3(BJ), in PySCF.", "cross_section": "The binary-encounter-Bethe (BEB) model of Kim and Rudd (Phys. Rev. A 50, 3954), a formula with no fitted constant, on the binding and kinetic energies of Hartree–Fock orbitals from PySCF 2.15.1. Those are in def2-TZVP. The level with the largest share (93%) of the orbital that ωB97X-D3(BJ)'s ion lacks is moved to ωB97M-V's vertical ionisation energy, as is any that lies above that, and the others keep Hartree–Fock's energies, which are often too deep. The rates depend strongly on those levels, so they're rougher than the peak. It's the total over all the ions that a collision gives, but leaves out excitation followed by autoionisation. Orbitals of like energies are listed together. Atoms beyond Ne have that basis uncontracted, and SBKJC core potentials, after Huo and Kim (Chem. Phys. Lett. 319, 576). Ionisation from those cores is left out.", "on_G₀W₀'s_levels": "The same sum, on ωB97X-D3(BJ)'s orbitals in that basis, with their binding energies from PySCF's G₀W₀ (density-fitted, by analytic continuation), and with no level moved. Each estimates a band of the photoelectron spectrum, without spin–orbit coupling, though beyond about 20 eV a real band often breaks up into satellites. Levels that DFT puts deeper than 40 eV only keep DFT's energies, and are marked so. A level's make-up is Löwdin's, in the free atoms' orbitals. Each spin has levels of its own, which only roughly stand for the ion's multiplets.", "dipole_and_polarisability": "ωB97M-V without its VV10 term, in PySCF, with all electrons in x2c-TZVPPall and diffuse functions. The polarisability is the electronic part alone, from the dipole in small static fields."}, "checks_against_measurements": ["On 13 measured peak cross sections of main-group molecules (etchants, CO2 and halides of Si, Ga, Ge and Sn), BEB on Hartree–Fock's levels is off by a mean of 1.54 Å² (20.6%), and it misses the limits that were set beforehand (20% in values, 50% in their differences, and 85% of those with the right sign). Its mean signed error is -9.8%, and its largest is 3.71 Å². Its differences between related molecules are 38% off, and 10 of the 11 that are clearly not zero have the right sign. On those 13, BEB on G₀W₀'s levels is off by 22.7%, and misses the limits too. On 7 more (alcohols, oxides of nitrogen and C2H2), which are too few to judge, the two are off by 12.5% and 20.6%, or 16.1% and 19.5% with a rough value for SiMe4.", "The rates, and the cross sections away from the peak, aren't checked.", "On 240 measured photoelectron bands up to 20 eV, of 50 small closed-shell molecules with no metal (matched in order), G₀W₀ is off by a mean of 0.24 eV (1.6%) and at most 1.0 eV, which passes the limit of 3% that was set beforehand. On 58 measured first bands of closed shells, many with heavy atoms, G₀W₀ is off by a mean of 0.15 eV (1.3%) and at most 0.5 eV, which passes the limit of 3% that was set beforehand. Radicals' aren't checked.", "On 16 measured polarisabilities (of hydrides, halides, three metallocenes and OsO4), ωB97M-V is off by a mean of 0.31 Å³ (3.6%), which passes the limit of 6% that was set beforehand, as do its trends. It had no case like this one, so this counts as unchecked."], "vertical_ionisation_energy_eV": {"ωB97M-V": 8.26, "PBE0-D3(BJ)": 8.4, "r²SCAN-D4": 8.42, "B2GP-PLYP-D3(BJ)": 8.28, "CCSD(T)": 8.27}, "Hartree–Fock_orbitals_[binding_eV,kinetic_eV,electrons]": [[9.0, 12.5, 1, "moved to the ionisation energy"], [10.6, 12.9, 4], [12.2, 15.4, 1], [12.9, 16.7, 1], [13.0, 21.3, 3], [13.3, 19.3, 1], [15.2, 18.4, 1], [15.8, 16.7, 1], [24.5, 9.9, 2], [29.5, 14.2, 2]], "BEB_cross_section_Å²": {"10 eV": 0.303, "12 eV": 1.13, "15 eV": 3.1, "20 eV": 6.15, "30 eV": 9.47, "50 eV": 11.4, "70 eV": 11.3, "100 eV": 10.3, "200 eV": 7.54, "500 eV": 4.14, "1000 eV": 2.44}, "its_peak": {"eV": 56, "Å²": 11.4}, "BEB_rate_coefficient_for_Maxwellian_electrons_m³_per_s": {"kT = 2 eV": {"value": 6e-16, "with_the_methods'_highest_and_lowest_ionisation_energies": [5.7e-16, 6e-16]}, "kT = 3 eV": {"value": 4.1e-15, "with_the_methods'_highest_and_lowest_ionisation_energies": [4e-15, 4.1e-15]}, "kT = 5 eV": {"value": 2.3e-14, "with_the_methods'_highest_and_lowest_ionisation_energies": [2.2e-14, 2.3e-14]}, "kT = 10 eV": {"value": 1e-13, "with_the_methods'_highest_and_lowest_ionisation_energies": [9.9e-14, 1e-13]}}, "on_G₀W₀'s_levels": {"G₀W₀_levels_[binding_eV,kinetic_eV,electrons,make-up]": [[8.6, 12.8, 1, "37% Al 3s, 26% Al 3p"], [10.3, 13.4, 3, "90% I 5p"], [10.4, 12.9, 1, "92% I 5p"], [11.8, 17.4, 1, "44% Cl 3p, 43% I 5p"], [12.3, 19.2, 2, "68% Cl 3p"], [12.4, 21.4, 2, "90% Cl 3p"], [12.6, 17.4, 1, "45% Cl 3p, 40% I 5p"], [14.4, 17.3, 1, "62% Cl 3p"], [14.8, 15.9, 1, "54% Cl 3p, 26% Al 3s"], [21.3, 10.1, 2, "84% I 5s"], [25.1, 14.2, 2, "85% Cl 3s"]], "BEB_cross_section_Å²": {"10 eV": 0.206, "12 eV": 1.14, "15 eV": 3.38, "20 eV": 6.6, "30 eV": 10.2, "50 eV": 12.2, "70 eV": 12.0, "100 eV": 11.0, "200 eV": 7.98, "500 eV": 4.37, "1000 eV": 2.57}, "its_peak": {"eV": 56, "Å²": 12.2}, "BEB_rate_coefficient_for_Maxwellian_electrons_m³_per_s": {"kT = 2 eV": 6e-16, "kT = 3 eV": 4.3e-15, "kT = 5 eV": 2.4e-14, "kT = 10 eV": 1.1e-13}, "agreement": "Its first level, at 8.65 eV, is 4% above ωB97M-V's vertical ionisation energy without its spin–orbit shift. Its peak is 7% above that on Hartree–Fock's levels, and its rate at kT = 3 eV is 5% above theirs."}, "in_ωB97M-V": {"dipole_moment_D": 1.48, "mean_polarisability_Å³": 12.4}, "atoms_in_ωB97X-D3(BJ)_Å": "Al 0.000 0.000 0.000; Cl 1.567 -1.396 -0.104; I -0.508 1.020 2.182", "run_times": ["ωB97X-D3(BJ) relaxations of a neutral species, with its vibrations, and its single points in four functionals and with spin–orbit coupling, and its ions at that structure, its Hartree–Fock orbitals and its dipole in small fields, in PySCF (3 atoms): 115 s on 4 vCPUs (AMD EPYC).", "ωB97X-D3(BJ) single points of a neutral and its cation, with the neutral's Hartree–Fock orbitals and G0W0 levels, in PySCF (3 atoms): 56 s on 4 vCPUs (Intel Xeon)."]}